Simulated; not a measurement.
{"film": "amorphous In–Ta oxide (In:Ta = 5:1)", "defect": "an oxygen vacancy", "series": "Oxygen vacancies in amorphous In–Ta oxide (In:Ta = 5:1), from site to site", "method": "Plane-wave PAW DFT in our DFT code, at the one k-point (¼, ¼, ¼) and at the film's own fixed lattice. r²SCAN found the structures, with the middle of a smooth cutoff at 330 eV in the searches and then at 540 eV. HSE06, DD-PBE0 and HISS are single points at those structures, at 510 eV. DD-PBE0 has 1/ε∞ = 0.243 of exact exchange, by the film's calculated ε∞, and HISS is a double range-separated hybrid. An even number of electrons was relaxed without spin, and then tested for a lower magnetic state in r²SCAN, but in the hybrids' single points only at saddles with a narrow gap, and where Ta has about a fifth or more of r²SCAN's highest filled level. \"HSE06, relaxed\" is no single point, but has each structure converged again in HSE06. At each charge DFT relaxed starting structures about the site, and for a full shell that stayed there a learned potential proposed more. The lowest form at the site was taken, which needn't be the lowest in the cell. Where hops were searched, it then settled, step by step, into any lower minimum that it reaches with its electrons kept, either over less than 0.2 eV or, if that minimum is no hop away, by a way no higher than its lowest hop. Values are for the settled form unless they say otherwise. No search was made for single electrons on one or two Ta ions, which r²SCAN may not hold. A vacancy lies at that O site of the perfect film which is left over when all O are matched to those by the least movement, so it can move while trapped electrons stay on some of the same metals. An ionised one often settles at another site, and its main level then includes that move. Annealing, which wasn't done, would let an ionised one find lower sites and the glass close up further about it, and so raise its levels. Where no other start held two electrons, some moved metals or an O by 1 to 3 Å to make room for them, and how fast such a form arises is unknown. A formation energy has the Fermi level at the conduction edge, counts O from ½O₂ and H from ½H₂ at rest, and has Kumagai and Oba's correction for a charge's images. A level (q/q′) is the Fermi level at which those charges tie. Levels are counted from the same method's conduction edge in the perfect cell, with its atoms at rest, so a negative one is in the gap and a positive one in the band. That edge is at Γ, from a 2×2×2 mesh. Electrons that spread over more than a quarter of the atoms are the band's, and give no value. Atoms' shares and charges, lengths and harmonic wavenumbers are r²SCAN's. A free energy adds the ideal gas and three modes for each atom that comes or goes, and no other change in the film's vibrations or edges. To see whether the glass itself had relaxed, each full shell's form was undone, with any missing O put back in the best of up to 25 holes. A form one hop away wasn't, and may include such a gain. It's the end of one of the lowest few hops, and others may end lower. A metal counts as bonded to O and to H within 2.65 and 2.45 Å for In and 2.6 and 2.3 Å for Ta. A bond to O is broken or made if it passes that by 0.15 Å on both sides. Coordinates are in Å from the O, the vacant site, the H or the middle of two H.", "film's_making": "The film is modelled by 6 cubic and periodic cells of 160 atoms, with no surface and no hydrogen of their own. They're fully oxidised (In at +3, Ta at +5), so no cation dopes them, and they have no carriers. A learned potential cooled each from a melt, at 30 K/ps from 1,900 to 700 K, at no pressure. Its cations began mixed at random, and cells so small can't show whether they would separate. r²SCAN relaxed the cells to zero pressure, though a cube keeps a shear stress, mostly of 1 to 2 GPa, and aged them: it put a vacancy (neutral, and +2) or a proton at each O, or a hydride beside each metal atom, relaxed, undid that and relaxed again, and kept forms that were over 0.04 eV lower with no O–O or metal–metal bond. A wider search can still find lower ones. A sputtered or ALD film isn't made so, and its structure may differ.", "known_errors": "A random sample of defects was repeated, across some tens of amorphous oxides of In or Sn with various other cations. At the same structures, 34 r²SCAN levels differed in VASP by 0.03 eV, and 70 formation energies by 0.05 (root mean squares; 2 and 4% of the gap). From each method's conduction edge, 136 levels lay on average 0.53 eV higher in r²SCAN than in the RPA with G₀W₀'s edge, and 0.38 higher in HSE06 (20 and 14% of G₀W₀'s gap). DD-PBE0's and HISS's differed from the RPA's by 2 and 4% of it (root mean squares), though their gaps are 19 and 23% wider. None of those was a one-electron level, or that of a hydroxyl's own search. The following tests are of the same methods in amorphous In–Ga–Zn oxides, and not in this film. At 34 sites r²SCAN's search was repeated with twice the effort and another seed. Of their 60 forms, 49 kept their energy within 0.05 eV. Seven came out lower, by up to 0.4 eV (about 30% of r²SCAN's gap), and four higher, by up to 0.75. Forms in five compositions were relaxed again in cells eight times as large, in r²SCAN at the lower cutoff and with no new search. Some bare vacancies then gave their electrons to the band, and fell by 0.4 to 1.5 eV (30% of r²SCAN's gap or more), so the small cell can hold forms that a film wouldn't. They were all three neutral ones whose filled level lay within 0.3 eV of the conduction edge, three of 13 from there to 0.7, and seven of nine at +1 within 0.6, but none of 13 deeper forms. With electrons kept at the defect, 39 levels moved by 0.05 eV (root mean square; 4% of that gap), and 81 formation energies by 0.06, but 20 others, in which more than five atoms move over 0.5 Å, by 0.18 (15%). Where the ionised vacancy barely stays at its site, how far it settles depends on the search. ", "lab_check": "Nothing that this method gives for defects in this film has been checked against measurements. Against six measured amorphous oxides with Sn or Mg, HSE06's gaps were on average 31% too narrow, and HISS's and DD-PBE0's 12 and 15% off (root mean squares). What follows is of the same method in oxides of In, Ga and Zn alone. We found no measured thermodynamic level or formation energy of this defect in an amorphous film, so those and their trends with composition are unchecked. In crystalline ZnO, each method makes the vacancy deep, with no stable +1 charge, as is observed. Its filled level's depth there was 32% (1.0 eV) less than its absorption peak's energy in HSE06, which misses our bar of 0.8 eV, and 9 to 11% less in DD-PBE0 and HISS. With no bar set, 53 neutral vacancies' filled levels in amorphous InGaZnO₄ were compared with the mean optical depths of states in two sorts of transistor, which were put down to vacancies only by comparison with DFT. On average HSE06's were 17 and 31% too shallow, DD-PBE0's 36 and 13% too deep, and HISS's within 15%. HSE06's gap of amorphous InGaZnO₄ is 21% under measured ones, and DD-PBE0's and HISS's are 8 to 9% over.", "cell": {"atoms": "In50 Ta10 O100", "side_Å": 12.94, "film's_density_g/cm³": 7.25}, "site": "cell 5, site 101 (In2Ta), an O that was chosen at random, apart from its cell's others, but its defect then led to a lower form of the cell, in which it needn't be a typical one", "that_O_in_the_perfect_film": {"its_metals_(and_how_many_O_each_has)": "Ta at 1.98 Å (6 O), In at 2.16 Å (5 O), In at 2.17 Å (5 O)", "Bader_charge_e": -1.29, "electron's_potential_energy_over_the_mean_at_O_eV": -0.12, "atoms_within_3.5_Å_xyz": "O 0.00 0.00 0.00; Ta 1.26 -1.45 -0.50; In -2.02 -0.74 -0.22; In 0.54 1.24 1.70; O 0.36 -2.43 0.89; O 1.77 -0.23 -2.11; O 2.76 -0.22 0.28; O 1.46 2.46 0.35; O -1.17 2.18 -1.57; O -1.86 -0.21 -2.27; In -0.04 0.94 -2.91; O -2.11 -1.08 1.96; O 0.55 -0.25 3.13; O 0.48 -2.54 -1.94; In 2.78 1.49 -1.17; O -3.32 0.86 0.35; O -1.24 1.93 2.63"}, "cell's_gap_eV": {"r²SCAN": 1.45, "HSE06": 2.45, "DD-PBE0": 3.09, "HISS": 3.38, "HSE06, relaxed": 2.6}, "calculated_static_permittivity_in_the_correction": 18.8, "charges": [{"charge": "+2", "starting_structures": "29, of which 16 went to another place or bonding", "has_settled_at_another_O_site": {"its_metals_(and_how_many_O_each_has)": "Ta at 1.93 Å (6 O), In at 2.15 Å (5 O), In at 2.20 Å (6 O)", "Bader_charge_e": -1.26, "electron's_potential_energy_over_the_mean_at_O_eV": -0.07}, "from_the_chosen_site_Å": 2.61, "film's_change": {"furthest_move": "O by 2.08 Å", "move_over_0.5_Å": "2 O", "bonds_broken": "3 In–O", "bonds_made": "2 In–O"}, "atoms_within_3.5_Å_xyz": "O -0.24 1.95 -0.68; In -0.77 -1.56 -1.36; Ta 1.10 1.11 -1.64; O 2.12 -0.22 -0.79; O -2.38 -0.43 -1.00; In -1.15 0.24 2.38; O 0.21 -0.16 -2.80; O 0.76 -2.68 -0.73; O 0.65 -0.71 2.76; O -2.46 1.33 1.11; In -2.36 1.68 -1.11; O 0.17 2.19 2.26; O -2.43 -1.47 1.90", "formation_energy_eV": {"r²SCAN": 3.15, "HSE06": 3.24, "DD-PBE0": 3.85, "HISS": 4.23, "HSE06, relaxed": 3.35}, "of_which_the_images'_correction_in_r²SCAN_eV": 0.27, "a_lower_form_one_hop_away": {"hop": "the vacancy moves", "barrier_in_r²SCAN_eV": 1.07, "formation_energy_eV": {"r²SCAN": 2.55, "HSE06": 2.68, "DD-PBE0": 3.28, "HISS": 3.68, "HSE06, relaxed": 2.77}}, "formation_energy_at_the_chosen_site,_before_it_settles_eV": {"r²SCAN": 4.29, "HSE06": 4.53, "DD-PBE0": 5.13, "HISS": 5.81, "HSE06, relaxed": 4.5}}, {"charge": "+1", "starting_structures": "7, of which 2 gave electrons to the conduction band", "trapped_electrons": {"of_the_highest_filled_level": "In with 3 O has 28% (and gains 0.46 e)"}, "film's_change": {"furthest_move": "In by 0.79 Å", "move_over_0.5_Å": "4 In and 6 O", "bonds_broken": "4 In–O", "bonds_made": "3 In–O"}, "trapped_electrons'_Kohn–Sham_level_eV": {"r²SCAN": -0.44, "HSE06": -0.85, "DD-PBE0": -1.46, "HISS": -1.29, "HSE06, relaxed": -0.91}, "formation_energy_eV": {"r²SCAN": 4.0, "HSE06": 4.01, "DD-PBE0": 4.33, "HISS": 4.92, "HSE06, relaxed": 4.09}, "of_which_the_images'_correction_in_r²SCAN_eV": 0.05}, {"charge": "0", "starting_structures": "35, of which 1 gave electrons to the conduction band", "trapped_electrons": {"of_the_highest_filled_level": "In with 3 O has 22% (and gains 0.73 e), In with 4 O has 13% (and gains 0.38 e)", "closest_of_those_metals": "In–In at 2.86 Å, against 3.76 in the perfect film"}, "film's_change": {"furthest_move": "In by 0.80 Å", "move_over_0.5_Å": "4 In and 4 O", "bonds_broken": "2 In–O and 1 Ta–O", "bonds_made": "3 In–O"}, "atoms_within_3.5_Å_xyz": "In 0.13 0.81 1.16; In -1.83 -0.72 -0.26; Ta 1.39 -1.72 -0.61; O 0.23 -2.37 0.71; O 1.60 -0.20 -2.03; O 2.69 -0.41 0.19; O 1.39 2.35 0.42; O -1.12 2.15 -1.46; O -1.77 -0.18 -2.34; O 0.54 -0.32 2.97; O -2.14 -1.10 1.97; In -0.04 1.05 -3.01; In 2.72 1.45 -1.14; O -1.25 1.86 2.50; O 0.69 -2.59 -2.16; O -3.34 0.77 0.32", "trapped_electrons'_Kohn–Sham_level_eV": {"r²SCAN": -0.9, "HSE06": -1.46, "DD-PBE0": -2.09, "HISS": -1.99, "HSE06, relaxed": -1.5}, "formation_energy_eV": {"r²SCAN": 3.77, "HSE06": 3.64, "DD-PBE0": 3.63, "HISS": 4.27, "HSE06, relaxed": 3.65}}], "level_(+2/0)_from_the_conduction_edge_eV": {"r²SCAN": 0.31, "HSE06": 0.2, "DD-PBE0": -0.11, "HISS": 0.02, "HSE06, relaxed": 0.15}, "that_level_with_the_lower_forms_one_hop_away_eV": {"r²SCAN": 0.61, "HSE06": 0.48, "DD-PBE0": 0.18, "HISS": 0.29, "HSE06, relaxed": 0.44}, "stable_charge_at_the_conduction_edge,_before_any_hop": {"r²SCAN": "+2", "HSE06": "+2", "DD-PBE0": "0", "HISS": "+2", "HSE06, relaxed": "+2"}, "those_methods_agree_on_it": false, "levels_with_every_charge_at_the_chosen_site_eV": {"(+2/0)": {"r²SCAN": -0.26, "HSE06": -0.44, "DD-PBE0": -0.75, "HISS": -0.77, "HSE06, relaxed": -0.43}, "(+2/+1)": {"r²SCAN": -0.28, "HSE06": -0.51, "DD-PBE0": -0.8, "HISS": -0.9, "HSE06, relaxed": -0.41}, "(+1/0)": {"r²SCAN": -0.24, "HSE06": -0.38, "DD-PBE0": -0.69, "HISS": -0.65, "HSE06, relaxed": -0.44}}, "correlation_energy_U_there,_the_second_electron's_level_less_the_first's_eV": {"r²SCAN": 0.05, "HSE06": 0.13, "DD-PBE0": 0.1, "HISS": 0.25, "HSE06, relaxed": -0.03}, "notes": ["Adding this defect and undoing it lowered the cell by 0.56 eV in r²SCAN, so the search began again from the lower cell, in which the chosen O may have moved, and all values are counted from that.", "At charge +1, in r²SCAN, the highest filled level lies over the conduction edge or within 0.6 eV of it, so in a larger cell the band may take its electrons.", "In DD-PBE0, the other charge is the stable one after that hop.", "HSE06's relaxation of the perfect film moved an atom by 0.6 Å, so its formation energies may include a change of the film's own."], "note_on_the_runs": "A run of rough relaxations has up to four, with the time of all and the steps of the longest.", "run_times": ["rough r²SCAN relaxations of a search, in our DFT code, 111 runs (159 to 160 atoms): 62 to 3,490 s each on 4 vCPUs (AMD EPYC, Intel Xeon).", "relaxations with a learned potential, and not DFT, 6 runs (159 atoms): 4 to 9 s each on one shared H100.", "r²SCAN relaxation and single point, in our DFT code, 9 runs (159 to 160 atoms): 260 to 603 s each on 8 vCPUs (AMD EPYC, Intel Xeon).", "single points in HSE06, DD-PBE0, HISS, with the search for lower states, in our DFT code, 5 runs (159 to 160 atoms): 54 to 108 s each on one H100.", "HSE06 relaxation and single point, in our DFT code, 5 runs (159 to 160 atoms): 27 to 64 s each on one H100.", "the molecule O₂ in each method, in our DFT code (2 atoms): 53 s on one H200.", "r²SCAN force constants by finite differences, in our DFT code (160 atoms): 258 s on 8 vCPUs (Intel Xeon).", "single points in r²SCAN, HSE06, DD-PBE0, HISS, with the search for lower states, in our DFT code (160 atoms): 171 s on one H100.", "single points in HSE06, with the search for lower states, in our DFT code (160 atoms): 44 s on one H100."]}